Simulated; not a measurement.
{"formula": "NaFeSe2", "space_group": "C2/c", "property": "band gap", "method": {"name": "HSE06, without phonons or spin–orbit coupling", "program": "dft", "known_error": "In our tests on 44 magnetic insulators of 3d metals, HSE06 missed the measured gap, mostly an edge of absorption, by 0.7 eV on average, and was usually too wide."}, "notes": ["HSE06's band edges were sought on its k-mesh, at points where the ground state's bands lie at or near their edges, and where its own levels pointed to a narrower gap. So a place that symmetry doesn't fix is usually taken from those bands, and is only rough.", "HSE06 can open a false gap in a magnetic chalcogenide, pnictide or intermetallic compound of V, Cr, Fe, Co or Ni that is really a metal, or make a real gap far too wide: in one of our tests three times the measured one.", "Coordinates of k are in the reciprocal axes of the conventional cell.", "The remaining notes are on the crystal's structure and ground state.", "r²SCAN can choose the wrong magnetic order, or give one to a crystal that really has none."], "values": {"band_gap_eV": 2.14, "gap_type": "indirect", "valence_top_at": "zone-boundary point k = (0, 0, 0.5)", "conduction_bottom_at": "zone-boundary point k = (0, 1, 0)", "least_direct_gap_eV": 2.3, "least_direct_gap_at": "near k = (0.6, 0, −0.47)"}, "structure": {"cell": {"a": 7.98, "b": 10.158, "c": 5.809, "beta": 123.11}, "sites": [["Na", "4e", 0, 0.128, 0.25], ["Fe", "4e", 0, 0.506, 0.25], ["Se", "8f", 0.2026, 0.373, 0.1603]], "relaxed_in": "r²SCAN", "starting_structure": "a calculated one from the Alexandria database"}, "ground_state": {"method": "r²SCAN", "program": "dft", "energy_above_hull_meV_per_atom": 0, "band_gap_eV": 1.14, "magnetic_order": "antiferromagnetic"}, "run_times": {"this_property": ["HSE06 single point with band energies (8 atoms, 36 k-points, bands at 7 k-points, spin-polarised): 41 s on 16 vCPUs (Intel Xeon)."]}}